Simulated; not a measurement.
{"formula": "BaCuV2O7", "space_group": "Pnma", "property": "relaxed structure and formation energy", "method": {"name": "r²SCAN", "program": "dft", "known_error": "On oxides and halides in our tests, it missed measured formation enthalpies by 0.07 eV per atom and volumes by 1% on average. Its competing phases and elements may have used any of our builds. Put on one zero, their energies agreed within 0.13 meV per atom in nine of ten, but about one magnetic run in fifty ended in another state."}, "notes": ["A learned potential took the relaxation's first steps, and DFT finished it. No distortion of lower symmetry was looked for, except any that an order of spins or orbitals brings, so the crystal may be unstable against one.", "The hull is built from a list of measured and predicted phases of these elements, in the same method. Most of those were relaxed by a learned potential and then loosely by DFT, which in a few left the potential's cell as it was.", "In our tests the cohesive energies of 22 transition metals missed by 0.4 eV per atom on average, and a compound carries its elements' errors in proportion.", "A label such as V1 counts that element's sites, in the structure's order.", "The formation energy is relative to bcc Ba, fcc Cu, bcc V and O₂ molecules.", "Our list of phases has no other structure of this formula, so none was compared.", "r²SCAN can choose the wrong magnetic order, or give one to a crystal that really has none."], "caution": "Some of these results are doubtful; see the notes after them.", "values": {"formation_energy_eV_per_atom": -2.476, "energy_above_hull_meV_per_atom": 0, "cohesive_energy_eV_per_atom": 5.67, "band_gap_eV": 1.4, "gap_is_direct": false, "least_direct_gap_eV": 1.46, "density_g_per_cm3": 4.45, "volume_Å3_per_atom": 14.08, "magnetic_order": "ferromagnetic", "kind_of_order_is_decided_in_this_method": false, "net_moment_μB_per_formula_unit": 1.0, "dimensions_of_bonding": 3, "is_polar": false, "nearest_neighbours_Å": {"V–O": 1.61, "Cu–O": 1.94, "Ba–O": 2.77}, "neighbours": {"Ba": "11 O at 2.77 to 3.05 Å", "Cu": "5 O (2 at 1.94, 2 at 1.96 and 1 at 2.07 Å) [CuO₅ square pyramid]", "V1 and V2": "4 O at 1.61 to 1.82 Å [VO₄ tetrahedron, uneven bonds, angles 104 to 116°]", "O1": "1 V at 1.63 Å and 1 Ba at 2.77 Å", "O2": "2 V at 1.81 and 1.82 Å (153° apart) and 2 Ba at 2.97 Å", "O3": "1 V at 1.61 Å and 1 Cu at 2.07 Å (V–O–Cu 156°)", "O4 and O5": "1 V at 1.71 to 1.72 Å, 1 Cu at 1.94 to 1.96 Å (V–O–Cu 133 to 144°) and 2 Ba at 2.82 to 3.05 Å"}, "shortest_distances_of_other_pairs_Å": {"Cu–V": 3.38, "Ba–V": 3.5, "V–V": 3.53, "Ba–Cu": 3.72}, "lowest_mixture_of_other_formulas": [{"formula": "BaCu2V2O8", "space_group": "I-42d", "share_of_atoms": 0.591, "formation_energy_eV_per_atom": -2.213, "structure_is_from": "the Materials Project"}, {"formula": "BaV2O6", "space_group": "C222", "share_of_atoms": 0.409, "formation_energy_eV_per_atom": -2.843, "structure_is_from": "the Materials Project"}], "energy_above_that_mixture_meV_per_atom": -5}, "measured": ["Measured at an unlisted temperature: a = 15.051 Å, b = 5.514 Å and c = 7.513 Å (Vogt and Müller-Buschbaum, Journal of the Less Common Metals, 1991; COD 2002863). The relaxed volume is 0.7% smaller. In the measured cell, the relaxed fractional coordinates put every atom within 0.08 Å of its measured place.", "Measured: volume 14.17 Å³/atom (diffraction)."], "structure": {"cell": {"a": 15.068, "b": 5.494, "c": 7.483}, "sites": [["Ba", "4c", 0.2009, 0.25, 0.1171], ["Cu", "4c", 0.1328, 0.25, 0.6143], ["V", "4c", 0.3941, 0.25, 0.8568], ["V", "4c", 0.4097, 0.25, 0.3862], ["O", "4c", 0.0174, 0.25, 0.1396], ["O", "4c", 0.374, 0.25, 0.6185], ["O", "4c", 0.4965, 0.25, 0.9192], ["O", "8d", 0.142, 0.4995, 0.7976], ["O", "8d", 0.1622, 0.4996, 0.4372]], "relaxed_in": "r²SCAN", "before_relaxation": {"source": "a measured one from the Crystallography Open Database", "space_group": "Pnma", "cell": {"a": 15.051, "b": 5.514, "c": 7.513}, "sites": [["Ba", "4c", 0.2003, 0.25, 0.1176], ["Cu", "4c", 0.1337, 0.25, 0.6136], ["V", "4c", 0.3918, 0.25, 0.8555], ["V", "4c", 0.4085, 0.25, 0.3858], ["O", "4c", 0.014, 0.25, 0.133], ["O", "4c", 0.371, 0.25, 0.62], ["O", "4c", 0.493, 0.25, 0.918], ["O", "8d", 0.14, 0.502, 0.797], ["O", "8d", 0.164, 0.503, 0.435]]}}, "notes_on_the_results": {"notes": ["The lowest orders that were compared lie within 1 meV per magnetic atom of each other, so in this method the crystal would order only below about 10 K, if at all, unless other pairs of spins couple more strongly.", "Through its 11 O, Ba shares edges with 4 Ba, 4 Cu and 6 V, and corners with 2 Ba and 1 V. Through its 5 O, Cu shares edges with 4 Ba, and corners with 5 V. Through its 4 O, V1 shares edges with 3 Ba, and corners with 3 Cu and 1 V (V–O–V 153°). Through its 4 O, V2 shares edges with 3 Ba, and corners with 1 Ba, 2 Cu and 1 V (V–O–V 153°).", "The relaxed crystal is itself among the listed phases, one from the Materials Project, and the Materials Project or the COD lists a sample in its space group.", "The magnetic order is undecided, since the lowest states are too close to rank with confidence.", "The band gap is indirect, from a point near k = (0, 0.4, 0) to Γ. Both edges of the gap belong to the minority spin. The least direct gap within one spin lies at a point near k = (0, 0, 0.25). Here k is in the reciprocal axes of the conventional cell.", "Without a U, the gap in r²SCAN of a compound with moments on an open d shell can be several times too narrow."]}, "run_times": {"relaxation_and_ground_state": ["The learned potential PET-OMat, first guess at the structure, which DFT may not use (44 atoms): 14 s on 4 vCPUs (AMD EPYC).", "r²SCAN single point, 16 runs (spin-polarised): from 16 s (44 atoms, 18 k-points, light settings) to 1.8 min (44 atoms, 64 k-points) on 16 vCPUs (AMD EPYC), summing to 11 min.", "r²SCAN single point (44 atoms, 18 k-points, light settings): 27 s on 4 vCPUs (AMD EPYC).", "r²SCAN relaxation (44 atoms, 18 k-points, spin-polarised, 7 steps): 33 s on 16 vCPUs (AMD EPYC).", "r²SCAN single point with band energies, 2 runs (44 atoms, 64 k-points, spin-polarised): 53 s (bands at 37 k-points) and 72 s (bands at 33 k-points) on 16 vCPUs (AMD EPYC).", "Together these used 3.7 vCPU-hours."]}}